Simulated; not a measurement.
{"formula": "Nb3Cr2Ru", "space_group": "P4/mmm", "property": "magnetic ordering temperature, exchange couplings and magnons", "method": {"name": "r²SCAN linear response, with a classical Monte Carlo", "program": "The DFT code and UppASD 6.0.2"}, "notes": ["The spins are turned slightly, with all the electrons free to relax, and the energy is mapped on E = −Σ J e·e over pairs of unit vectors, so a positive J favours parallel spins.", "The Curie–Weiss temperature is much rougher than an ordering temperature, and can have the wrong sign where couplings compete.", "A coupling's neighbours are the number of such pairs that an atom of its first site has, on average.", "An element's sites are numbered as they come in the structure.", "The remaining notes are on the crystal's structure and ground state.", "r²SCAN puts the magnetic metals Cr, Fe and Co too low in energy beside many of their compounds, so one that has been made can seem unstable, most of all where that element is among its competing phases.", "r²SCAN can give a metal moments that are too large, or that the real one lacks, and can choose the wrong order."], "caution": "Some of these results are doubtful; see the notes after them.", "structure": {"cell": {"a": 3.111, "c": 9.38}, "sites": [["Nb", "1a", 0, 0, 0], ["Nb", "2g", 0, 0, 0.3262], ["Cr", "2h", 0.5, 0.5, 0.1667], ["Ru", "1d", 0.5, 0.5, 0.5]], "relaxed_in": "r²SCAN", "starting_structure": "a guess, made by putting other elements into a known structure and scaling its cell"}, "values": {"curie_temperature_K": 315, "mean_field_temperature_K": 374, "curie_weiss_temperature_K": 374, "model_keeps_the_order": true, "magnon_bandwidth_meV": 352, "mean_spins_by_hirshfeld_partitioning_μB": {"Cr": 0.76}, "chief_couplings": [{"pair": "Cr–Cr", "distance_Å": 3.11, "neighbours": 4, "J_meV": 10.2}, {"pair": "Cr–Cr", "distance_Å": 3.13, "neighbours": 1, "J_meV": 6.8}, {"pair": "Cr–Cr", "distance_Å": 4.41, "neighbours": 4, "J_meV": 2.5}, {"pair": "Cr–Cr", "distance_Å": 4.41, "neighbours": 4, "J_meV": 1.8}, {"pair": "Cr–Cr", "distance_Å": 5.4, "neighbours": 4, "J_meV": 2.6}, {"pair": "Cr–Cr", "distance_Å": 6.22, "neighbours": 4, "J_meV": 2.7}, {"pair": "Cr–Cr", "distance_Å": 6.25, "neighbours": 1, "J_meV": 2.6}, {"pair": "Cr–Cr", "distance_Å": 6.96, "neighbours": 4, "J_meV": 0.45}, {"pair": "Cr–Cr", "distance_Å": 6.96, "neighbours": 8, "J_meV": 0.27}]}, "ground_state": {"method": "r²SCAN", "program": "dft", "energy_above_hull_meV_per_atom": 111, "magnetic_order": "ferromagnetic"}, "notes_on_the_results": {"notes": ["In this calculation it is a metal. The moments on Nb1 (0.38 μB) and Nb2 (0.20 μB) count as induced, and not as spins. Induced moments are by Hirshfeld's partitioning. The spins of Cr are given the atoms' own moments, by Hirshfeld's partitioning, since the DFT code's figure for the moment that turns with each is much smaller, or of the other sign. The magnons depend on that choice, and are rough.", "All of one atom's couplings add up to: Cr +96.6 meV. The model fades them out between 12 and 24 Å, and each sum is of the faded ones, though the chief couplings are given whole.", "In the model this order is stable against every small turn, so no spiral, canting or other order lies lower.", "Moments this small change their size as they turn, which the model leaves out, so the temperatures may be wrong by a factor of two or more.", "The magnons are from linear spin-wave theory without anisotropy, and the stiffness D of ħω = Dq² is 2180 meV Å². That is an exchange stiffness A of 7.0 pJ/m. The stiffness is for the crystal's own net moment, which is 0.48 times the sum of the model's spins. With the two so far apart, neither stiffness is given as a value. The higher magnons would be broadened by the electrons' spin flips. The model holds these small moments at a fixed size, so its magnons may be far off.", "The response is on a k-mesh of 972 points, with a smearing of 0.1 eV.", "A metal's distant couplings converge slowly. In our test on 142 metals of up to 16 atoms, by the force theorem, a k-mesh 1.5 times as fine, with the couplings faded out by 36 Å, changed the mean-field temperature by a median 1%. It changed those stiffnesses and magnon speeds that we would give as values by a median 3%, and one in ten by over 14%, and it reversed the order's stability against small turns in 9 of the metals."]}, "run_times": {"this_property": ["r²SCAN single point (6 atoms, 144 k-points, spin-polarised, light settings): 8 s on 4 vCPUs (AMD EPYC).", "r²SCAN single point with exchange couplings (6 atoms, 972 k-points, spin-polarised): 4.0 min on 8 vCPUs (Intel Xeon).", "UppASD, classical Heisenberg Monte Carlo temperature scan with the model's ground state and spin waves (2 spins and 1,289 couplings per cell, supercells of some thousands of spins): 4.1 min on 4 vCPUs (AMD EPYC).", "Together these used 49 vCPU-minutes."]}}